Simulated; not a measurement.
{"formula": "C21H13ClO", "space_group": "P-1", "property": "orbital make-up of the electronic states", "method": {"name": "r²SCAN+rVV10, with Löwdin's projections of the states", "program": "our DFT code", "known_error": "In our tests on 61 crystals, our DFT code and VASP agreed within 0.05 eV on a centre and 1 point on a share nine times in ten, but another choice of orbitals often changes a share by 10 to 60% of itself, and typically moves a centre by 0.1 eV, or by 0.3 for an early metal's d and 0.7 for a metal's p."}, "notes": ["Our DFT code projects the states on free atoms' orbitals, made orthogonal by Löwdin's method, and our own script averages over energy, so counts and shares are approximate.", "A shell's centre is the mean energy of the middle 80% of its filled states, over all its element's atoms, and its marks are the means around their 10% and 90% points. Its count includes its share of the bonds, so a formally empty shell has one too.", "What a shell has below the lowest energy that is counted, as in the 2s bands of N, O and F, is left out, so its count can be short.", "Energies are from the valence-band top, and states are counted down to −12 eV. A shell may have gaps between its marks, so its centre is a mean and needn't be a level. Weight in a distant band can pull a mark far out, and the centre too.", "The shares of the highest filled and the lowest empty state are means over any states that are degenerate with them. Those within 0.3 eV can differ, since a flatter band nearby can outweigh that state.", "The rest of the states lies in shells that aren't named, such as most elements' outer s, or in no orbital, as between the atoms.", "The remaining notes are on the crystal's structure and ground state.", "In a crystal of molecules, the gap in r²SCAN+rVV10 was typically 35 to 45% narrower than by G₀W₀ in our tests."], "structure": {"cell": {"a": 7.567, "b": 8.135, "c": 12.612, "alpha": 81.06, "beta": 81.79, "gamma": 69.58}, "sites": [["C", "2i", 0.0514, 0.2266, 0.4604], ["C", "2i", 0.096, 0.7031, 0.3216], ["C", "2i", 0.0913, 0.1646, 0.6573], ["C", "2i", 0.1143, 0.1903, 0.3539], ["C", "2i", 0.1172, 0.6182, 0.5205], ["C", "2i", 0.1453, 0.1144, 0.5468], ["C", "2i", 0.1885, 0.6864, 0.2172], ["C", "2i", 0.1952, 0.5972, 0.4078], ["C", "2i", 0.1957, 0.3207, 0.8484], ["C", "2i", 0.2082, 0.3686, 0.9472], ["C", "2i", 0.2168, 0.1457, 0.8372], ["C", "2i", 0.2174, 0.0911, 0.7321], ["C", "2i", 0.2433, 0.2435, 0.0374], ["C", "2i", 0.2526, 0.0232, 0.9293], ["C", "2i", 0.2662, 0.0418, 0.332], ["C", "2i", 0.2662, 0.0693, 0.0284], ["C", "2i", 0.2953, 0.9614, 0.5224], ["C", "2i", 0.3692, 0.5672, 0.1993], ["C", "2i", 0.355, 0.9251, 0.4171], ["C", "2i", 0.377, 0.4762, 0.3888], ["C", "2i", 0.4647, 0.4604, 0.2854], ["H", "2i", 0.0392, 0.2818, 0.29], ["H", "2i", 0.1202, 0.7703, 0.1491], ["H", "2i", 0.1723, 0.4162, 0.7771], ["H", "2i", 0.1895, 0.5047, 0.9544], ["H", "2i", 0.2545, 0.2816, 0.1142], ["H", "2i", 0.2951, -0.0319, 0.0965], ["H", "2i", 0.3159, 0.0133, 0.2498], ["H", "2i", 0.344, -0.017, 0.7105], ["H", "2i", 0.3673, 0.8686, 0.5865], ["H", "2i", 0.4376, 0.5607, 0.1177], ["H", "2i", 0.4481, 0.4002, 0.4581], ["H", "2i", 0.392, 0.6296, 0.7284], ["H", "2i", 0.4722, 0.806, 0.4005], ["O", "2i", 0.196, 0.5153, 0.5955], ["Cl", "2i", 0.2764, 0.805, 0.9203]], "relaxed_in": "r²SCAN+rVV10", "starting_structure": "a measured one from the Crystallography Open Database"}, "values": {"filled_shells": {"C 2p": {"electrons_per_atom": 2.8, "centre_eV": -4.91, "lower_mark_eV": -9.7, "upper_mark_eV": -1.1}, "H 1s": {"electrons_per_atom": 0.7, "centre_eV": -5.93, "lower_mark_eV": -10.0, "upper_mark_eV": -3.2}, "O 2p": {"electrons_per_atom": 4.6, "centre_eV": -3.15, "lower_mark_eV": -6.5, "upper_mark_eV": -0.6}, "Cl 3p": {"electrons_per_atom": 5.1, "centre_eV": -3.61, "lower_mark_eV": -6.8, "upper_mark_eV": -1.8}}, "shares_within_0.3_eV_of_the_valence_band_top_percent": {"C 2p": 93, "O 2p": 3, "Cl 3p": 2, "H 1s": 1, "the rest": 1}, "shares_within_0.3_eV_of_the_conduction_band_bottom_percent": {"C 2p": 81, "O 2p": 15, "Cl 3p": 1, "the rest": 3}, "shares_of_the_highest_filled_state_percent": {"C 2p": 94, "Cl 3p": 3, "O 2p": 2, "H 1s": 1, "the rest": 1}, "shares_of_the_lowest_empty_state_percent": {"C 2p": 82, "O 2p": 14, "Cl 3p": 1, "the rest": 3}}, "ground_state": {"method": "r²SCAN+rVV10", "program": "our DFT code", "energy_above_hull_meV_per_atom": 206, "magnetic_order": "none"}, "notes_on_the_results": {"notes": ["The remaining notes are on the crystal's structure and ground state.", "Its volume ends 7% smaller than in the measured structure from which it began. The calculation leaves out thermal and zero-point expansion."]}, "run_times": {"this_property": ["Our DFT code, r²SCAN+rVV10 single point with density of states (72 atoms, 48 k-points, 320-point k-mesh for the density of states): 2.7 min on 16 vCPUs (AMD EPYC)."]}}